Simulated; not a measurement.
{"formula": "FeGeOS", "space_group": "P2_12_12_1", "property": "band gap", "method": {"name": "HSE06, without phonons or spin–orbit coupling", "program": "dft", "known_error": "In our tests on 44 magnetic insulators of 3d metals, HSE06 missed the measured gap, mostly an edge of absorption, by 0.7 eV on average, and was usually too wide."}, "notes": ["Whether the gap is direct is judged in the zone of the magnetic cell, which is twice as large as the crystal's primitive cell and folds its bands.", "The remaining notes are on the crystal's structure and ground state.", "r²SCAN can choose the wrong magnetic order, or give one to a crystal that really has none."], "caution": "The crystal's structure or ground state is in some doubt; see the notes after the results.", "values": {"band_gap_eV": 2.25, "gap_type": "indirect", "least_direct_gap_eV": 2.36}, "structure": {"cell": {"a": 5.087, "b": 6.927, "c": 8.113}, "sites": [["Fe", "4a", 0.06, 0.1192, 0.087], ["Ge", "4a", 0.0638, 0.1459, 0.3938], ["O", "4a", 0.1136, 0.8504, 0.0098], ["S", "4a", 0.0787, 0.4018, 0.9313]], "relaxed_in": "r²SCAN", "starting_structure": "a calculated one from the Open Quantum Materials Database"}, "ground_state": {"method": "r²SCAN", "program": "dft", "energy_above_hull_meV_per_atom": 167, "band_gap_eV": 0.71, "magnetic_order": "antiferromagnetic"}, "notes_on_the_results": {"notes": ["The remaining notes are on the crystal's structure and ground state.", "In its magnetic order, a distortion shifts atoms by up to 0.02 Å, which is averaged out in the structure that is given."]}, "run_times": {"this_property": ["HSE06 single point with band energies (32 atoms, 12 k-points, bands at 8 k-points, spin-polarised): 1.8 min on 32 vCPUs (AMD EPYC)."]}}